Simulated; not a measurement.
{"formula": "LaSc4", "space_group": "I4/m", "property": "orbital make-up of the electronic states", "method": {"name": "r²SCAN, with Löwdin's projections of the states", "program": "our DFT code", "known_error": "In our tests on 61 crystals, our DFT code and VASP agreed within 0.05 eV on a centre and 1 point on a share nine times in ten, but another choice of orbitals often changes a share by 10 to 60% of itself, and typically moves a centre by 0.1 eV, or by 0.3 for an early metal's d and 0.7 for a metal's p."}, "notes": ["Our DFT code projects the states on free atoms' orbitals, made orthogonal by Löwdin's method, and our own script averages over energy, so counts and shares are approximate.", "A shell's centre is the mean energy of the middle 80% of its filled states, over all its element's atoms, and its marks are the means around their 10% and 90% points. Its count includes its share of the bonds, so a formally empty shell has one too.", "Energies are from the Fermi level, and states are counted down to −12 eV, or −17 for La 5d and Sc 3d. A shell may have gaps between its marks, so its centre is a mean and needn't be a level. Weight in a distant band can pull a mark far out, and the centre too.", "Densities of states are of both spins, and are converged to about 5%, except beside narrow peaks and in dips. Those at the Fermi level are averaged over about 0.1 eV, so beside a steep edge they take in its tail.", "The rest of the states lies in shells that aren't named, such as most elements' outer s, or in no orbital, as between the atoms. Most metals' empty p shells aren't projected on, so their neighbours' counts and shares take in part of that weight.", "The d shells of La and Sc are wide enough to take in part of the neighbours' states, so their weight in the filled states and at the Fermi level can be too high.", "The f shell of La is empty in the free atom, so its count is mixed in from other states, and its weight in the filled states and at the Fermi level depends much on the projection."], "caution": "The crystal's structure or ground state is in some doubt; see the notes after the results.", "values": {"filled_shells": {"La 5d": {"electrons_per_atom": 3.1, "centre_eV": -1.06, "lower_mark_eV": -2.3, "upper_mark_eV": -0.2}, "La 4f": {"electrons_per_atom": 0.1, "centre_eV": -0.38, "lower_mark_eV": -1.2, "upper_mark_eV": -0.1}, "Sc 3d": {"electrons_per_atom": 1.8, "centre_eV": -0.75, "lower_mark_eV": -2.0, "upper_mark_eV": -0.1}}, "states_at_the_fermi_level_per_eV_per_atom": 1.52, "mean_states_per_eV_per_atom_in_ranges_from_the_fermi_level": {"−1.5 to 0 eV": 1.24, "−0.3 to 0 eV": 1.68, "0 to 0.3 eV": 1.63, "0 to 1.5 eV": 1.66}, "shares_at_the_fermi_level_percent": {"Sc 3d": 68, "La 5d": 18, "La 4f": 2, "the rest": 12}, "states_at_the_fermi_level_per_eV_per_atom_of_its_element": {"La 5d": 1.39, "La 4f": 0.18, "Sc 3d": 1.28}}, "structure": {"cell": {"a": 7.385, "c": 4.963}, "sites": [["La", "2a", 0, 0, 0], ["Sc", "8h", 0.1977, 0.4054, 0]], "relaxed_in": "r²SCAN", "starting_structure": "a calculated one from the Alexandria database"}, "ground_state": {"method": "r²SCAN", "program": "our DFT code", "energy_above_hull_meV_per_atom": 117, "magnetic_order": "antiferromagnetic", "kind_of_order_is_decided_in_this_method": false}, "notes_on_the_results": {"notes": ["Within 1.5 eV of the Fermi level the density of states, per eV and atom and averaged over about 0.1 eV, is highest (2.17) at +1.30 eV. Within 1.5 eV of the Fermi level it is lowest (0.66) at −1.40 eV.", "The remaining notes are on the crystal's structure and ground state.", "The magnetic order is undecided, since the lowest states are too close to rank with confidence. DFT often gives a metal weak moments that the real one lacks, so this one's may not be real."]}, "run_times": {"this_property": ["Our DFT code, r²SCAN single point with density of states (10 atoms, 175 k-points, 1,053-point k-mesh for the density of states, spin-polarised): 22 s on 16 vCPUs (AMD EPYC)."]}}